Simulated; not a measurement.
{"formula": "Ba2Au2HgH6", "space_group": "C2/m", "property": "effective masses", "method": {"name": "r²SCAN without spin–orbit coupling or phonons, as the bare bands' conductivity masses, averaged over each edge's carriers at 300 K", "program": "The DFT code and BoltzTraP2 26.3.1", "known_error": "In our tests against HSE06 with spin–orbit coupling, r²SCAN's mean masses were 8% off for the electrons of 12 semiconductors and 13% off for the holes of nine, which were mostly too light."}, "notes": ["A carrier's mass is the harmonic mean over directions.", "The distance to the next band is the least at one k-point, among the states within 0.1 eV of the edge.", "Spin–orbit coupling on its heavy atoms can change the masses markedly.", "Coordinates of k are in the reciprocal axes of the conventional cell."], "caution": "The crystal's structure or ground state is in some doubt; see the notes after the results.", "structure": {"cell": {"a": 11.016, "b": 5.276, "c": 7.954, "beta": 121.71}, "sites": [["Ba", "4i", 0.2139, 0, 0.7425], ["Au", "4i", 0.4856, 0, 0.6746], ["Hg", "2a", 0, 0, 0], ["H", "4i", 0.3124, 0, 0.1397], ["H", "8j", 0.0483, 0.192, 0.3557]], "relaxed_in": "r²SCAN", "starting_structure": "a calculated one from the Alexandria database"}, "values": {"electron_mass_mₑ": 0.48, "electron_masses_by_direction_mₑ": {"at 2° from c": 0.25, "along b": 0.53, "at 2° from the normal to the bc plane": 2.8}, "electron_density_of_states_mass_mₑ": 1.1, "effective_density_of_conduction_states_at_300_K_per_cm3": 2.8e+19, "conduction_bottom_at": "zone-boundary point k = (0.5, 0.5, 0)", "distance_to_the_next_conduction_band_eV": 1.0, "hole_mass_mₑ": 0.68, "hole_masses_by_direction_mₑ": {"at 14° from the normal to the bc plane": 0.4, "at 14° from c": 0.66, "along b": 2.6}, "hole_density_of_states_mass_mₑ": 2.1, "effective_density_of_valence_states_at_300_K_per_cm3": 7.7e+19, "valence_top_at": "near k = (0.53, 0.17, −0.45)", "distance_to_the_next_valence_band_eV": 0.58}, "ground_state": {"method": "r²SCAN", "program": "dft", "energy_above_hull_meV_per_atom": 50, "magnetic_order": "none"}, "notes_on_the_results": {"notes": ["The remaining notes are on the crystal's structure and ground state.", "Without spin–orbit coupling, a narrow gap in r²SCAN of a compound of Sb, Te, Hg or Tl can be too wide as well as too narrow."]}, "run_times": {"this_property": ["r²SCAN single point with band energies, 5 runs (11 atoms, 120 k-points): from 16 s (bands at 85 k-points) to 23 s (bands at 276 k-points) on 16 vCPUs (Intel Xeon), summing to 95 s.", "r²SCAN single point with band energies (11 atoms, 120 k-points, bands at 1 k-point): 17 s on 4 vCPUs (Intel Xeon).", "BoltzTraP2, band interpolation and Boltzmann transport (11 atoms, 2 bands, 589 irreducible k-points): 5 s on 4 vCPUs (AMD EPYC).", "Together these used 27 vCPU-minutes."]}}